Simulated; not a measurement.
{"formula": "Nb5GaSi2", "space_group": "I4/mcm", "property": "Bader charges", "method": {"name": "r²SCAN, with Bader's analysis of the density", "program": "our DFT code", "known_error": "In our tests on over 100 crystals, our DFT code's and VASP's mean charges of an element differed by 0.01 e in the median, and by about 0.3 e at most, in perchlorates, where our DFT code's match a calculation with all the electrons."}, "notes": ["Sites are numbered by element in the order of the structure's list, and are given only where an element's atoms differ by 0.05 e or more.", "A Bader charge is not an oxidation state: in a salt it's usually smaller, and in an alloy it also counts how the atoms share the space.", "Our own script averages the atoms' charges, and gives any maximum of the density on a bond between two like atoms of a non-metal or metalloid to those atoms.", "Electrons between the atoms, as in an electride, count as an atom's unless the density has a maximum there."], "caution": "The crystal's structure or ground state is in some doubt; see the notes after the results.", "structure": {"cell": {"a": 10.116, "c": 5.092}, "sites": [["Nb", "4b", 0, 0.5, 0.25], ["Nb", "16k", 0.0774, 0.2237, 0], ["Ga", "4a", 0, 0, 0.25], ["Si", "8h", 0.1638, 0.6638, 0]], "relaxed_in": "r²SCAN", "starting_structure": "a guess, made by putting other elements into another crystal's structure, and relaxing or resizing it with learned potentials"}, "values": {"mean_charges_e": {"Nb": 0.71, "Ga": -0.92, "Si": -1.31}, "charges_of_unlike_sites_e": {"Nb1": 0.62, "Nb2": 0.73}, "mean_basin_volumes_Å3": {"Nb": 15.4, "Ga": 16.0, "Si": 18.7}}, "ground_state": {"method": "r²SCAN", "program": "our DFT code", "energy_above_hull_meV_per_atom": 70, "magnetic_order": "none"}, "notes_on_the_results": {"notes": ["The remaining notes are on the crystal's structure and ground state.", "The crystal lies 70 meV per atom above another structure of this formula, one from Alexandria in space group I4/mcm too but with its atoms arranged differently."]}, "run_times": {"this_property": ["Our DFT code, r²SCAN single point with Bader charges (16 atoms, 360 k-points): 59 s on 4 vCPUs (Intel Xeon)."]}}